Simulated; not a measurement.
{"formula": "ZrCuSn2", "space_group": "P4/nmm", "property": "phonon-limited electrical resistivity", "method": {"name": "Harmonic phonons and their coupling to the electrons by linear response in PBEsol, with spin–orbit coupling, and then the Boltzmann equation, whose result our own script scales to the converged plasma energy", "program": "dft", "known_error": "In our tests on 16 heavy metals it gave 0.6 to 1.3 times the measured resistivities, and typically 0.85 times."}, "notes": ["The mesh of phonons stands for a supercell 12 Å wide. The electrons' smearing of 0.4 eV, with which the phonons were calculated, can hide a weak charge-density wave. For the sums over the Fermi surface, the phonons and their coupling were interpolated onto a much denser mesh.", "The resistivity that is given without an axis is the inverse of the conductivity's mean over directions, the mean free path is a mean too, and the plasma energy a root mean square.", "In our tests on 19 superconductors, which were without spin–orbit coupling, λ in PBEsol missed the value inferred from experiment by a factor of 1.4 on average.", "It's in PBEsol since we don't run r²SCAN's linear response with spin–orbit coupling."], "caution": "Some of these results are doubtful; see the notes after them.", "values": {"resistivity_300K_microohm_cm": 30, "resistivity_by_axis_300K_microohm_cm": {"a": 26, "c": 46}, "resistivity_rise_300K_percent_per_K": 0.35, "resistivity_77K_microohm_cm": 5.5, "resistivity_of_8nm_wire_along_best_of_three_axes_300K_microohm_cm": 45, "current_weighted_mean_free_path_300K_nm": 5.7, "drude_lifetime_300K_fs": 9.1, "electronic_thermal_conductivity_by_wiedemann_franz_300K_W_per_m_K": 24, "plasma_energy_eV": 4.2, "plasma_energy_by_axis_eV": {"a": 4.5, "c": 3.5}, "root_mean_square_fermi_speed_1e6_m_per_s": 0.51, "states_of_both_spins_at_fermi_level_per_eV_per_atom": 0.51, "electron_phonon_coupling_lambda": 0.46, "transport_electron_phonon_coupling": 0.46, "phonon_energy_below_which_half_of_the_transport_coupling_lies_meV": 13, "phonon_energy_below_which_half_of_the_resistivity_at_77K_lies_meV": 11}, "structure": {"origin_choice": 2, "cell": {"a": 4.158, "c": 9.289}, "sites": [["Zr", "2c", 0.25, 0.25, 0.2492], ["Cu", "2a", 0.75, 0.25, 0], ["Sn", "2b", 0.75, 0.25, 0.5], ["Sn", "2c", 0.25, 0.25, 0.8291]], "relaxed_in": "r²SCAN", "starting_structure": "a calculated one from the Materials Cloud three-dimensional crystals database, as copied in the data set Massive Atomic Diversity"}, "ground_state": {"method": "r²SCAN", "program": "dft", "energy_above_hull_meV_per_atom": 0, "magnetic_order": "none"}, "notes_on_the_results": {"notes": ["The values aren't for the structure given, but for the one to which it relaxes again in PBEsol without spin–orbit coupling, where its volume is 2.8% smaller.", "In μΩ cm, the resistivity is 1207 times the transport coupling, λ_tr, over the square of the plasma energy in eV, times 0.97 for how fully 300 K excites the phonons, and times 0.99 for the rest: the current favours the states that scatter least, and the bands change within kT of the Fermi level. The rise with temperature and the value at 77 K are by Ziman's formula, which at 77 K lay 10 to 80% above the full Boltzmann equation in our tests.", "The wire is a square one along a, the best of three directions at right angles, whose walls scatter every electron diffusely. Wires in other directions may differ: in our two tests on cubic metals, they gave up to 7% more in NiAl, and about twice as much in ReO₃.", "The mean free path isn't scaled to the converged plasma energy, and its convergence with the mesh for the Fermi surface wasn't checked. With an eighth of the points on the mesh for the Fermi surface, the resistivity comes out within 1%, and the wire's differs by 1%. The full mesh's density of states is within 3% of the converged one. The phonons' own mesh wasn't refined. At q = (0, 0, 0.5), q = (0.5, 0, 0.5) and q = (0.5, 0.5, 0.5) in the reciprocal axes of the cell that is given, where a distortion would double the primitive cell, the phonons are merely interpolated, so an instability there could be missed."]}, "run_times": {"this_property": ["PBEsol single point, 2 runs (8 atoms): 7 s (64 k-points) and 13 s (576 k-points) on 4 vCPUs (AMD EPYC).", "PBEsol relaxation (8 atoms, 256 k-points, 5 steps): 18 s on 4 vCPUs (AMD EPYC).", "PBEsol+SOC DFPT electron–phonon coupling with its ground state, Boltzmann resistivity and Eliashberg equations (8 atoms, 216 k-points, 8-point q-mesh, 4,096-point fine k- and q-mesh): 63 min on 60 vCPUs (AMD EPYC).", "Together these used 63 vCPU-hours."]}}